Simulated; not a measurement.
{"defect": "a dangling bond on Ge, backed by two Ge and one O", "passivant": "OH", "place": "0.8 Å into the Ge from interface 1, Ge(001) under GeO₂", "stack": "GeO₂ on Ge(001)", "series": ["one dangling bond's passivants (at H99, a dangling bond on Ge, backed by two Ge and one O) in a stack of GeO₂ on Ge(001), by the passivant", "OH on the dangling bonds in a stack of GeO₂ on Ge(001)"], "model": "The clean cell has 193 atoms and is 11.4 × 11.4 Å in the plane. It repeats 18 Å of Ge and 11 Å of amorphous GeO₂, with no vacuum. In the plane the Ge has r²SCAN's lattice constant (a = 5.677 Å). The film is one small, fully bonded network of about 3.6 g/cm³, which stands in for the glass. The channel's atoms with one, two and three bonds to O number 4, 4 and 0 at interface 1, and 1, 4 and 3 at interface 2. The cell is one of 48 networks that were annealed by switching bonds under a model of springs, with six H atoms on chosen sorts of site. The learned potential PET-MAD relaxed the lowest, and r²SCAN chose among eight for a low energy, a clean gap, a small field in the channel and a usual density. The cell was aged until 47 anneals and pushes with PET-MAD proposed nothing that r²SCAN put 0.01 eV lower. r²SCAN then relaxed its atoms and its period. A real interface has many local structures, and this is only one.", "method": "Plane-wave PAW DFT in our DFT code, with waves that fade out about a cutoff of 510 eV and end at 561, the one k-point (¼, ¼, ¼) and 0.01 eV of Gaussian smearing. The meta-GGA r²SCAN and the screened hybrid HSE06 each relaxed all the atoms, at a fixed lattice. The learned potential PET-MAD, which knows no charge, relaxed 11 starts of the bare defect and 50 with the passivant, and proposed their forms. Rough neutral single points, and then the relaxed states' orbitals, suggested which charges could be stable with the Fermi level between about -1.6 and 1.6 eV on HSE06's scale below. No charge past ±4 was tried, nor past ±2 in a cell that differs from the clean one only by an O atom or an added H. r²SCAN relaxed the likeliest forms, and any that were built by rule, with the charge +1, 0 or −1 when bare and 0 with the passivant. In each charge that the passivated one held, it also relaxed any new form among the lowest two that another learned potential found from those forms and 32 or more distortions. For the passivated defect that search had two rounds, whose starts and forms are counted together, repeats included. The second had more and other distortions, and handed up to twice as many forms to r²SCAN. HSE06 relaxed the lowest of them, and further starts. Each charge's lowest state was then solved again with a free spin and a search for lower electronic states. A charge counts only if it stays at the defect, and its periodic images are removed by this study's own solution of Komsa and Pasquarello's model for layered dielectrics. The single points are only of the charges that HSE06 holds. So small a cell can't show a shallow level. A layer's band edges are calculated apart, in the same functional on a k-mesh, and lined up by the potential at its inner atoms. They are the bulk material's, and lack a thin layer's confinement, though a monolayer's are those of the lone sheet. A crystal's have r²SCAN's shift from spin–orbit coupling, which nothing else has, and a glass's lie in the tails of its bands. No energy has vibrations or temperature.", "known_errors": "Against 10 measured activation energies of H₂'s reaction with dangling bonds and of the H's loss, with zero-point terms, HSE06 was 0.35 eV off on average (16% of their size). That missed our marks, but beat predicting no change between like cases. The others' mean misses were: HISS 0.36 eV (17%), r²SCAN 0.39 eV (18%). At the Si and Ge of a channel, its barriers counted from H₂ in the gas were on average 0.33 eV too low (21%), and its energies to free an H atom 0.48 eV too high (18%). Some of the measured barriers count from H₂ dissolved in the oxide, which could move that first error by 0.1 eV (6%) either way. Those are all in Si, SiGe, SiC or SiO₂, and no other material's, passivant's or step's energy was checked. r²SCAN's anharmonic X–H stretches were on average 2.6% from 12 measured ones, some of them on free surfaces. That failed our check, as it did no better between like cases than predicting no change. Against 10 measured levels of dangling bonds at Si and SiC under SiO₂, HSE06 was 0.58 eV off on average (28% of the gap). That failed our check, as it did no better between like cases than predicting no change. On Si its +1/0 levels were on average 0.31 eV too low (28%), and its 0/−1 levels 0.13 eV too high (12%). On SiC those of a C adatom over a second-layer C, which may not be the measured centre, were 2.01 eV too high (62%). Against 46 measured levels of main-group defects in bulk crystals, placed in the middle of such stacks' channels, HSE06 gave a value for 43, and was 0.13 eV off on average (7% of the gap). That missed our marks, but beat predicting no change between like cases. Against 24 measured levels of transition metals placed likewise, HSE06 was 0.18 eV off on average (13% of the gap). That passed our check. Against 9 measured levels in insulators, which are less surely assigned, HSE06 gave a value for 7, and was 0.54 eV off on average (8% of the insulator's calculated gap), mostly too low. That missed our marks, but beat predicting no change between like cases. Against 36 measured valence offsets at insulators, HSE06 was 0.73 eV off on average (36% of their size), mostly too low. That missed our marks, but beat predicting no change between like cases. HSE06's isotropic hyperfine couplings were a median of 22% from 9 measured ones. That missed our marks, but beat predicting no change between like cases. This stack's HSE06 barrier for holes from Ge into amorphous GeO₂, as a mean over its interfaces, is 0.64 eV (16%) under the median of 3 laboratories' measurements, which span 0.9 eV. A 4×4 k-mesh moved r²SCAN's formation energies of seven defects by up to 0.03 eV (about 1%) in a stack on Si that is 12 Å wide, and a Si vacancy's by 0.18 eV (about 5%) in one of 11 Å. The search for forms had one round unless the method says two, and it can miss a lower one, above all in a glass. After one round, a harder search put some charge over 0.1 eV lower in r²SCAN in 18 of 70 random defects, by 0.55 eV on average (19% of those formation energies) and up to 1.3. After two, a third round did so in 8 of 50 others, by 0.47 eV on average (23% of those formation energies) and up to 1.0. A state with fewer than two unpaired electrons had our DFT code's light search for lower electronic states, and its standard one lowered none of 180 such states. In 139 defects, VASP's r²SCAN levels on the same structures differed by 0.02 eV on average (0.8% of the first layer's HSE06 gap). In 73 cases drawn at random, a wider search from another seed found a passivated form over 0.1 eV lower in r²SCAN for 21, by up to 3.44 eV (74% of its binding energy). In 69 cases, VASP's r²SCAN binding energy on the same structures differed by 0.03 eV on average (0.5%).", "notes": ["The stack was built round an H atom at this site, so a larger passivant may have less room than one that was there as the insulator grew.", "In each charge the search preferred forms in which the passivant stays as a cap on that atom. One with other bonds can be lower.", "In HSE06 the passivant isn't only a cap, as it also bonds to other atoms: in charge 0, Ge126. Such a charge's energies aren't those of one bond.", "Bare: At a level outside the gap of Ge, one of the two charges would in time give its carrier to those bands. It stays at the defect here, since this thin cell's gap is wider or its own atoms hold it.", "With the passivant: No other charge was run, as no form had an orbital at the defect that could take one in that range. This cell can't show a shallow level.", "With the passivant: The defect may have further levels in its own layer's wider gap, since a charge whose orbital lies in the bands of Ge can't be kept on it here.", "With the passivant: In charge 0 it lies 0.5 Å into the amorphous GeO₂ from interface 1, Ge(001) under GeO₂."], "conventions": "Edges, levels and orbitals count from each functional's own valence edge of Ge, where that layer comes nearest to the bare defect. A built-in field makes that edge vary with depth, which moves any energy that changes the charge. A binding energy is what it takes to remove the passivant, and a reaction energy is negative where passivation gives energy off. An energy at an edge or at mid-gap has the Fermi level there in Ge, and each defect in its lowest held charge. Atoms keep their numbers in the clean stack, added ones follow those, and z runs across the layers. Each near atom is at its periodic image nearest the defect, so a bond may cross the cell's edge. An IAO charge is an atom's charge in our DFT code's intrinsic atomic orbitals.", "band_edges_eV": {"HSE06": {"Ge": {"valence": 0.0, "conduction": 0.67}, "amorphous GeO₂": {"valence": -3.55, "conduction": 1.64}}, "HISS": {"Ge": {"valence": 0.0, "conduction": 0.93}, "amorphous GeO₂": {"valence": -4.05, "conduction": 2.23}}, "TASK": {"Ge": {"valence": 0.0, "conduction": 0.73}, "amorphous GeO₂": {"valence": -3.13, "conduction": 2.1}}, "r²SCAN": {"Ge": {"valence": 0.0, "conduction": 0.26}, "amorphous GeO₂": {"valence": -2.88, "conduction": 1.06}}, "G₀W₀ from HSE06, in the bulk crystal, on HSE06's scale, with no like correction to the defect's levels": {"known_error": "G₀W₀'s edges aren't shown to be better than the hybrids'.", "Ge": {"valence": -0.51, "conduction": 0.27}}}, "binding_energy_eV": {"against a free OH radical": {"with both in charge 0": {"HSE06": 3.7, "HISS": 3.79, "r²SCAN": 3.87}, "at the valence edge": {"HSE06": 3.7, "HISS": 3.72, "r²SCAN": 3.87}, "at mid-gap": {"HSE06": 3.62, "HISS": 3.79, "r²SCAN": 3.79}, "at the conduction edge": {"HSE06": 3.29, "HISS": 3.38, "r²SCAN": 3.66}}}, "reaction_energy_at_mid-gap_eV": {"exchanging atoms with O₂ molecules and H₂ molecules": {"HSE06": -3.23, "HISS": -3.56, "r²SCAN": -3.34}, "from H₂O, giving off 1/2 H₂": {"HSE06": -0.61, "HISS": -0.81, "r²SCAN": -0.86}}, "effect on the gap of Ge": {"bare, it has a deep level in the gap; with the passivant, it is neutral across the gap": ["HSE06", "HISS", "r²SCAN"]}, "lowest_held_charges_as_the_Fermi_level_rises_through_that_gap": {"bare": {"HSE06": ["0", "−1"], "HISS": ["+1", "0", "−1"], "TASK": ["0", "−1"], "r²SCAN": ["0", "−1"]}, "passivated": {"HSE06": ["0"], "HISS": ["0"], "r²SCAN": ["0"]}}, "charge_transition_levels_eV": {"bare": {"+1/0": {"HSE06": -0.04, "HISS": 0.07, "TASK": -0.28, "r²SCAN": -0.25}, "0/−1": {"HSE06": 0.25, "HISS": 0.52, "TASK": 0.22, "r²SCAN": 0.05}}, "passivated": "No deep level was found."}, "agreement_of_the_functionals": {"spread_of_the_binding_energy_at_mid-gap": "0.17 eV, or 5% of HSE06's binding energy", "all_give_the_reaction_with_the_elements_one_sign": true, "all_give_one_effect_on_the_gap": true}, "bare_at_mid-gap_in_HSE06": [{"charge": "−1", "net_spin_moment_mu_B": 0, "atoms": [{"atom": "Ge91", "bonds_angstrom": {"O165": 1.805, "Ge81": 2.592, "Ge88": 2.62}, "bond_angles_degrees": [89.6, 89.9, 95.8], "iao_charge": 0.42, "iao_charge_in_the_clean_stack": 0.62}], "largest_move_of_a_host_atom_angstrom": {"within 5 Å": 0.58, "beyond": 0.07}, "localised_orbitals": [{"eV": -0.16, "spin": "both", "filling": 1.0, "share_on_the_near_atoms": 0.59, "largest_shares": {"Ge91": 0.23, "Ge88": 0.09, "Ge81": 0.09, "O165": 0.05}}], "included_correction_for_periodic_images_eV": 0.02}], "passivated_in_HSE06": [{"charge": "0", "net_spin_moment_mu_B": 0, "atoms": [{"atom": "O194", "bonds_angstrom": {"H195": 0.977, "Ge91": 1.844, "Ge126": 2.062}, "bond_angles_degrees": [104.0, 114.3, 114.9], "iao_charge": -0.7}, {"atom": "H195", "bonds_angstrom": {"O194": 0.977}, "iao_charge": 0.39}, {"atom": "Ge91", "bonds_angstrom": {"O165": 1.764, "O194": 1.844, "Ge81": 2.452, "Ge88": 2.474}, "bond_angles_degrees": [91.6, 101.3, 107.0, 112.2, 115.5, 123.9], "iao_charge": 0.91, "iao_charge_in_the_clean_stack": 0.62}], "new_bonds_angstrom": {"Ge91–O194": 1.84, "Ge126–O194": 2.06, "O194–H195": 0.98}, "largest_move_of_a_host_atom_angstrom": {"within 5 Å": 0.78, "beyond": 0.85}, "included_correction_for_periodic_images_eV": 0.0, "near_atoms_angstrom": {"O194": [0.38, 0.2, 0.45], "H195": [-0.36, -0.26, 0.89], "Ge91": [-0.01, 0.06, -1.34], "O165": [-1.31, -1.09, -1.03], "Ge126": [0.71, 2.13, 1.1], "O156": [-1.01, 2.26, 0.69], "O145": [1.87, 1.91, -0.26], "O187": [-1.51, -1.43, 1.92], "O148": [1.25, -1.68, 2.41], "Ge81": [1.66, -1.1, -2.7], "Ge88": [-1.22, 1.8, -2.63], "O147": [0.91, 1.71, 2.81], "Ge117": [-0.3, -1.73, 3.17], "Ge94": [-2.43, -2.35, -1.52], "O158": [2.57, -2.8, 0.16], "Ge115": [2.74, -2.33, 1.83], "Ge127": [-3.01, -2.27, 1.55], "O137": [-0.44, -0.37, 4.21], "Ge129": [0.35, 1.17, 4.37], "Ge73": [0.23, -2.53, -4.13], "Ge80": [-2.65, 0.38, -4.08]}}], "hydrogen's_vibrations_in_r²SCAN": {"charge": "0", "stretches_with_only_that_bond's_atoms_moving_per_cm": [{"bond": "O194–H195", "length_angstrom": 0.982, "with_H": {"harmonic": 3442, "anharmonic_fundamental": 3189}, "with_D": {"harmonic": 2506, "anharmonic_fundamental": 2373}}]}, "higher_forms_with_the_passivant": {"charge 0": {"r²SCAN": [{"eV_higher": 0.07, "net_spin_moment_mu_B": 0, "new_bonds_angstrom": {"Ge91–O194": 1.84, "Ge126–O194": 2.0, "O194–H195": 0.99}}, {"eV_higher": 0.21, "net_spin_moment_mu_B": 0, "new_bonds_angstrom": {"Ge91–O194": 1.76, "O194–H195": 0.98}}]}}, "run_times": ["r²SCAN relaxation in our DFT code, 9 runs (192 to 193 atoms): 119 to 332 s each on 16 vCPUs (AMD EPYC).", "search of the defect's forms with the learned potential PET-MAD, 3 runs (192 to 194 atoms): 136 to 441 s each on 16 vCPUs (AMD EPYC).", "r²SCAN single point with a search for lower states in our DFT code, 4 runs (192 to 193 atoms): 159 to 287 s each on 16 vCPUs (AMD EPYC).", "r²SCAN rough single points on the proposed forms in our DFT code, 3 runs (192 to 194 atoms): 73 to 173 s each on 16 vCPUs (AMD EPYC, Intel Xeon 6975P-C).", "HSE06 relaxation in our DFT code (193 atoms): 317 s on 32 vCPUs (AMD EPYC).", "HSE06 single point with a search for lower states in our DFT code, 4 runs (192 to 193 atoms): 43 to 56 s each on one H200.", "HSE06 relaxation in our DFT code, 3 runs (192 atoms): 20 to 33 s each on one H200.", "HISS single point with a search for lower states in our DFT code, 4 runs (192 to 193 atoms): 60 to 87 s each on one H200.", "TASK single point with a search for lower states in our DFT code, 4 runs (192 to 193 atoms): 150 to 266 s each on 16 vCPUs (AMD EPYC).", "r²SCAN relaxation in our DFT code, 7 runs (193 to 194 atoms): 12 to 15 s each on one H100.", "relaxations with a learned potential, and not DFT, 2 runs (194 atoms): 3 to 6 s each on one shared H100.", "r²SCAN single point with a search for lower states in our DFT code (194 atoms): 13 s on one H100.", "HSE06 relaxation in our DFT code (194 atoms): 21 s on one H100.", "HSE06 single point with a search for lower states in our DFT code (194 atoms): 43 s on one H100.", "HISS single point with a search for lower states in our DFT code (194 atoms): 59 s on one H100.", "r²SCAN displacements of hydrogen in our DFT code (194 atoms): 604 s on 16 vCPUs (AMD EPYC 9755)."]}